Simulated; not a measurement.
{"formula": "Sr4AsNTe", "space_group": "Cmcm", "property": "lattice thermal conductivity", "of": {"temperature_K": 300}, "method": {"name": "harmonic phonons by finite displacements in r²SCAN+rVV10", "program": "Our DFT code for the forces and phonopy 4.13 for the interpolation, with our own scripts for the force constants and sums", "known_error": "In our tests of r²SCAN, 11 of 136 crystals with a measured structure had an imaginary mode, and in 7 crystals whose lowest mode was at 20i to 73i cm⁻¹, VASP's lay within 9 cm⁻¹ of it."}, "notes": ["Wavevectors q are in the reciprocal axes of the conventional cell. After ≡ comes the shortest equivalent one.", "The values leave out spin–orbit coupling.", "The remaining notes are on the crystal's structure and ground state.", "Without spin–orbit coupling, a narrow gap in r²SCAN+rVV10 of a compound of Sb, Te, Hg or Tl can be too wide as well as too narrow."], "structure": {"cell": {"a": 7.087, "b": 16.415, "c": 7.089}, "sites": [["Sr", "4c", 0, 0.0802, 0.25], ["Sr", "4c", 0, 0.4059, 0.25], ["Sr", "8d", 0.25, 0.25, 0], ["As", "4c", 0, 0.8861, 0.25], ["N", "4c", 0, 0.2529, 0.25], ["Te", "4c", 0, 0.6067, 0.25]], "relaxed_in": "r²SCAN+rVV10", "starting_structure": "a calculated one from the Alexandria database"}, "values": {"conductivity_W_per_m_K": null}, "ground_state": {"method": "r²SCAN+rVV10", "program": "our DFT code", "energy_above_hull_meV_per_atom": 13, "magnetic_order": "none"}, "notes_on_the_results": {"notes": ["No conductivity was calculated, since the Boltzmann equation needs every phonon to be real.", "There are imaginary modes at 2 of the 6 wavevectors that were calculated. The lowest calculated mode is 13i cm⁻¹ at the zone-boundary point q = (1, 0, 0) ≡ (0, 1, 0). It has 93% of its kinetic energy on Sr. Sr moves furthest. So the crystal would probably distort at 0 K, unless zero-point motion prevents it. Heat can make such a structure stable, which harmonic phonons can't show."]}, "run_times": {"this_property": ["Our DFT code, r²SCAN+rVV10 single point, 63 runs: from 18 s (14 atoms, 128 k-points) to 79 s (28 atoms, 64 k-points) on 16 vCPUs (AMD EPYC), summing to 50 min.", "Our DFT code, r²SCAN DFPT permittivity and Born charges with their ground state (14 atoms, 120 k-points, further k-points of its own for the field's response): 2.1 min on 16 vCPUs (AMD EPYC).", "phonopy, phonon spectrum and thermal properties from given force constants (14 atoms): 3 s on 4 vCPUs (AMD EPYC).", "phonopy, phonon density of states from given force constants (14 atoms): 2 s on 4 vCPUs (AMD EPYC).", "Together these used 14 vCPU-hours."]}}